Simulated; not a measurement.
{"title": "Oxidant's insertion, on α-cristobalite SiO₂(101) with 4.9 single silanols per nm²: first BEt₃ binds at O–H and loses Et as C₂H₆; and in this step O₃ enters the grafted atom's bond to Et", "sort": "oxidant's insertion", "process": "Steps of this sort occur in a co-reactant's half-cycle of atomic layer deposition. These molecules and this surface are one of many combinations that were calculated for comparison, and need not be a working process.", "equation": "O–BEt₂* + O₃ → O–BEt(OOOEt)*", "notation": "A star marks what is bound to the surface. The atoms before a grafted atom count the surface's hydrogens that its ligands have taken, and it may be bonded to more. Et is ethyl.", "surface": "α-cristobalite SiO₂(101) with 4.9 single silanols per nm², carrying the product of O–H* + BEt₃ → O–BEt₂* + C₂H₆. Its B atom is bonded to one O of the face's own", "molecules": ["BEt₃, triethylborane", "O₃, ozone"], "series": [{"series": "on α-cristobalite SiO₂(101) with 4.9 single silanols per nm²: first MEt₃ binds at O–H and loses Et as C₂H₆; and in this step O₃ enters the grafted atom's bond to Et", "what_changes": "the central atom M", "here": "B"}, {"series": "on α-cristobalite SiO₂(101) with 4.9 single silanols per nm²: first BL₃ binds at O–H and loses L as HL; and in this step O₃ enters the grafted atom's bond to L", "what_changes": "the ligand L", "here": "Et"}], "method": {"slab": "The slab was cut from the bulk crystal, with two sheets of tetrahedra. Its lowest layers are held at the bulk's places, and their cut bonds are capped with H. Its top was annealed with the learned potential PET-MAD-S 1.6, and r²SCAN+rVV10 then chose among several forms. The cell has r²SCAN+rVV10's own lattice constants. For this record DFT relaxed all but the 40 held atoms of the slab's 126 (BSi₃₂C₄H₂₅O₆₄), in a periodic cell of 12.86 by 12.86 Å at 99° (1.63 nm²) that is 25 Å high.", "dft": "Plane-wave PAW DFT in our DFT code, with a cutoff of 540 eV (around which the plane waves fade out), the Γ point alone, Gaussian smearing of 0.01 eV and a dipole correction. Each gas is one molecule in a box, at the same cutoff. Structures were converged on r²SCAN+rVV10's own forces, to 0.03 eV/Å unless a doubt says otherwise, by our optimiser, in which a learned potential only chooses the next point. Each energy is then a single point with a search for lower electronic states, magnetic ones included. The values in HSE06-D3(BJ), rev-vdW-DF2, RPBE and ωB97M-V are such single points on r²SCAN+rVV10's structures, and not those methods' own minima or saddles. RPBE has no dispersion term, so can put a state that dispersion binds, as it does a large adsorbed molecule, far too high.", "search": "Paths were searched with the potential PET-MAD (PET-MAD-S 1.6, learned from r²SCAN without spin), with D3(BJ) added. From 2 choices of reacting atoms it relaxed 313 poses with the bonds half made, tried to climb from 32 of them to saddles, and drove the bonds from 30 other starts, and found 35 paths, repeats included. A second learned potential made 135 further searches for saddles and relaxed 200 poses of the adsorbed gas. 2 of the lowest paths were then tried in DFT. A path, or another reaction altogether, may exist.", "zero_point_terms": "They are harmonic, from the vibrations of 15 atoms at and around the reacting bonds, with all the others held. Each is for r²SCAN+rVV10's own states, and needn't suit a method whose value is between others."}, "known_errors": ["This sort of step hasn't been checked against measurements. Where 17 of our saddles' energies from the gas were set against experiments, mostly for small molecules on silicon and metals, r²SCAN+rVV10 was off by 0.38 eV on average (70% of their mean size), and too low in 16. On the same structures the error was 0.30 eV (55%) in rev-vdW-DF2, 0.28 eV (51%) in RPBE.", "In 97 random steps of this kind, searched with one potential, a second search with twice the tries found a path more than 0.1 eV lower, or one with no barrier, in 16, where barriers averaged 0.9 eV. Three slower ones hadn't ended, and neither search can find a mechanism that wasn't among its routes.", "On our structures, mostly of non-metals, VASP's single points repeated 133 of r²SCAN+rVV10's barriers to 0.008 eV on average (1% of their mean size), and 159 reaction energies to 0.012 eV (1%). A finer k-mesh moved such values by under 0.01 eV on average (under 1%), and by 0.17 eV at most.", "Energies are electronic ones, extrapolated to no smearing, with no zero-point, thermal or entropy terms and no spin–orbit coupling. They hold for this slab and coverage, and the slab's size wasn't varied for this case."], "doubts": ["Ozone is partly a diradical, which one determinant describes poorly, so its barriers are less sure than the others'.", "Some of these results are doubtful; see the notes after them."], "reacting_bonds": {"where_the_product's_search_began": "with an end oxygen going to each atom", "bonds_to_form": ["B112–O127", "C121–O129"], "bonds_to_break": ["B112–C121"]}, "outcome": "No path for this step was found, so the barrier is unknown. One search ended thus: “The search hadn't ended after 540 DFT calculations.” The product is the lowest that a separate search with the potential found, relaxed by DFT.", "values": [{"quantity": "barrier", "definition": "No path was found.", "eV": null}, {"quantity": "adsorption energy, with the surface already a radical", "definition": "The energy of the adsorbed complex less that of the reactants apart. In that state the surface already has unpaired spins, so the gas isn't merely adsorbed. Only places near the reacting sites were searched.", "eV": {"r²SCAN+rVV10": -1.01, "HSE06-D3(BJ)": -0.59, "rev-vdW-DF2": -0.8, "RPBE": -0.44, "ωB97M-V": -0.4}, "agreement": "The slab's 4 methods with dispersion agree on the sign, and span 0.61 eV, or 60% of r²SCAN+rVV10's value. RPBE, without dispersion, has the same sign as r²SCAN+rVV10.", "zero_point_term_to_add_eV": {"r²SCAN+rVV10": -0.01}}, {"quantity": "reaction energy", "definition": "The energy of the surface after the step less that of the reactants apart. It's negative where the step releases energy.", "eV": {"r²SCAN+rVV10": -3.66, "HSE06-D3(BJ)": -3.6, "rev-vdW-DF2": -3.35, "RPBE": -2.76, "ωB97M-V": -3.84}, "agreement": "The slab's 4 methods with dispersion agree on the sign, and span 0.49 eV, or 13% of r²SCAN+rVV10's value. RPBE, without dispersion, has the same sign as r²SCAN+rVV10.", "zero_point_term_to_add_eV": {"r²SCAN+rVV10": 0.16}}], "states": {"about": "All of these are r²SCAN+rVV10's, unless a key names another method. An atom's number is its place in the cell, and a bonded neighbour is any atom within about 1.3 times the sum of the covalent radii, which at a saddle can be a mere contact. Energies count from the surface before the step, with any arriving gas far away. Atoms' moments are Hirshfeld's. A slab's gap and edges are those of the whole thin slab at its k-points, surface states and underside included, so they aren't the material's own. Where a molecule has no bound empty level, its LUMO is a state of its box. The dipole is the whole cell's, and is positive where its positive end is on top.", "in_order": [{"state": "the surface before the step", "is": "a minimum", "lengths_Å": {"B112–C121": 1.57}, "bonded_neighbours_Å": {"B112": "O105 1.38, C121 1.57, C114 1.57", "C121": "H126 1.10, H125 1.10, C120 1.53, B112 1.57"}, "bader_charges_e": {"B112": 2.17, "C121": -0.64}, "gap_eV": {"r²SCAN+rVV10": 5.39, "HSE06-D3(BJ)": 6.29}, "band_edges_from_the_vacuum_eV": {"r²SCAN+rVV10": {"highest_filled": -6.77, "lowest_empty": -1.38}, "HSE06-D3(BJ)": {"highest_filled": -7.49, "lowest_empty": -1.2}}, "dipole_e_Å": 0.07}, {"state": "the arriving gas", "is": "a molecule of O₃", "bonded_neighbours_Å": {"O127": "O128 1.27", "O129": "O128 1.27"}, "bader_charges_e": {"O127": -0.1, "O129": -0.1}, "moments_muB": {"molecule": 0.0, "O127": 0.34, "O129": -0.34}, "homo_lumo_gap_eV": {"r²SCAN+rVV10": 2.37, "HSE06-D3(BJ)": 4.42}}, {"state": "the adsorbed complex", "is": "a minimum off the path, the lowest that was found with the gas whole, which may lie at another site", "energy_eV": -1.01, "lengths_Å": {"O127–B112": 1.44, "O127–H102": 1.89}, "bonded_neighbours_Å": {"H102": "O98 0.97", "B112": "O105 1.40, O127 1.44, C114 1.72, C121 1.73", "O127": "B112 1.44, O128 1.60"}, "bader_charges_e": {"H102": 0.64, "B112": 2.05, "O127": -0.85, "sum over the atoms from the gas": -0.82}, "moments_muB": {"cell": 0.0, "O129": -0.58, "O128": -0.43, "C121": 0.26, "C114": 0.25}, "gap_eV": {"r²SCAN+rVV10": 1.34, "HSE06-D3(BJ)": 2.23}, "dipole_e_Å": 0.47}, {"state": "the surface after the step", "is": "a minimum", "energy_eV": -3.66, "lengths_Å": {"B112–O127": 1.38, "C121–O129": 1.44, "B112–C121": 3.92}, "bonded_neighbours_Å": {"B112": "O105 1.36, O127 1.38, C114 1.57", "C121": "H125 1.09, H126 1.09, O129 1.44, C120 1.51", "O127": "B112 1.38, O128 1.46", "O129": "O128 1.41, C121 1.44"}, "bader_charges_e": {"B112": 2.27, "C121": 0.48, "O127": -0.83, "O129": -0.56, "sum over the atoms from the gas": -1.44}, "gap_eV": {"r²SCAN+rVV10": 5.37, "HSE06-D3(BJ)": 6.82}, "band_edges_from_the_vacuum_eV": {"r²SCAN+rVV10": {"highest_filled": -7.0, "lowest_empty": -1.63}, "HSE06-D3(BJ)": {"highest_filled": -8.01, "lowest_empty": -1.2}}, "dipole_e_Å": 0.06}]}, "structures": {"about": "Positions in Å of the reacting groups and the atoms that hold them, with the vacuum along +z. The slab is periodic in its plane, so two bonded atoms may be printed a cell apart. The minima and saddles are r²SCAN+rVV10's.", "the surface before the step": "O105 4.84 11.63 14.22; B112 5.61 11.24 15.30; C114 7.11 11.72 15.41; C120 3.43 10.06 16.17; C121 4.91 10.36 16.39; H125 5.48 9.42 16.46; H126 5.07 10.82 17.37", "the surface after the step": "O105 4.82 11.74 14.27; B112 5.55 11.40 15.36; C114 7.11 11.49 15.49; C120 2.12 7.81 15.76; C121 2.80 8.88 16.57; H125 3.80 8.58 16.88; H126 2.22 9.18 17.44; O127 4.90 10.96 16.50; O128 3.44 11.11 16.43; O129 2.93 10.02 15.70"}, "notes_on_the_results": {"doubts": ["In the adsorbed complex the surface's own atoms have moments of 0.9 μB in all, where they had almost none. So an electron has already passed, or a bond has opened, and any value that counts from that state isn't from the unreacted gas.", "One of the potential's lowest adsorbed complexes reacted as DFT relaxed it, by this step or another, so there may be a way with no barrier, or a deeper well before the saddle.", "DFT gives the adsorbed complex an imaginary vibration, of 243i cm⁻¹, so it may be no true minimum."]}, "run_times": ["search for the lowest product with the learned potential PET-MAD and D3(BJ), 2 runs (129 to 134 atoms): 781 to 827 s each on 16 vCPUs (AMD EPYC).", "first guesses at the step's saddles with the learned potential PET-MAD and D3(BJ), 3 runs (129 to 134 atoms): 464 to 637 s each on 16 vCPUs (AMD EPYC, Intel Xeon).", "relaxations with a learned potential, and not DFT, 4 runs (126 to 129 atoms): 15 to 41 s each on one shared H100.", "checks of the proposed structures with the learned potential PET-MAD and D3(BJ), 4 runs (129 to 134 atoms): 37 to 277 s each on 8 vCPUs (AMD EPYC, Intel Xeon).", "r²SCAN+rVV10 relaxation in our DFT code, with the learned potential PET-MAD choosing the steps, 15 runs (112 to 129 atoms): 32 to 2,599 s each on 16 vCPUs (AMD EPYC, Intel Xeon).", "r²SCAN+rVV10 single point in our DFT code, with a search for lower electronic states, 15 runs (112 to 129 atoms): 43 to 507 s each on 16 vCPUs (AMD EPYC, AMD EPYC 9755, Intel Xeon).", "r²SCAN+rVV10 relaxation of a molecule in our DFT code, with the learned potential PET-MAD choosing the steps, 3 runs (3 to 22 atoms): 18 to 99 s each on 8 vCPUs (AMD EPYC).", "r²SCAN+rVV10 single point of a molecule in our DFT code, with a search for lower electronic states, 3 runs (3 to 22 atoms): 31 to 64 s each on 8 vCPUs (AMD EPYC).", "search for the step's paths with the learned potential PET-MAD and D3(BJ), 2 runs (129 atoms): 4,417 to 8,159 s each on 16 vCPUs (AMD EPYC, Intel Xeon).", "searches for saddles and their ends with a learned potential, and not DFT, 6 runs (129 atoms): 12 to 405 s each on one shared H100.", "turning groups about their bonds, with no energies, 2 runs: 3 s each on 4 vCPUs (Intel Xeon).", "r²SCAN+rVV10 search for saddles and their ends in our DFT code, with the learned potential PET-MAD choosing the steps, 2 runs (129 atoms): 22,081 to 25,147 s each on 16 vCPUs (Intel Xeon).", "rev-vdW-DF2 single point of a molecule in our DFT code, with a search for lower electronic states (3 atoms): 19 s on 8 vCPUs (AMD EPYC).", "RPBE single point of a molecule in our DFT code, with a search for lower electronic states (3 atoms): 10 s on 8 vCPUs (AMD EPYC).", "HSE06-D3(BJ) single point of a molecule in our DFT code, with a search for lower electronic states (3 atoms): 12 s on 8 vCPUs (AMD EPYC).", "ωB97M-V single point of a molecule in our DFT code, with a search for lower electronic states (3 atoms): 31 s on 8 vCPUs (AMD EPYC).", "rev-vdW-DF2 single point in our DFT code, with a search for lower electronic states, 4 runs (126 to 129 atoms): 74 to 183 s each on 16 vCPUs (AMD EPYC 9755, Intel Xeon, Intel Xeon 6975P-C).", "RPBE single point in our DFT code, with a search for lower electronic states, 4 runs (126 to 129 atoms): 30 to 85 s each on 16 vCPUs (AMD EPYC, Intel Xeon, Intel Xeon Platinum 8488C).", "HSE06-D3(BJ) single point in our DFT code, with a search for lower electronic states, 4 runs (126 to 129 atoms): 14 to 18 s each on one H100.", "ωB97M-V single point in our DFT code, with a search for lower electronic states, 3 runs (126 to 129 atoms): 26 to 35 s each on one H100.", "r²SCAN+rVV10 force constants by finite differences in our DFT code, 4 runs (126 to 129 atoms): 749 to 5,210 s each on 16 vCPUs (AMD EPYC, Intel Xeon, Intel Xeon 6975P-C).", "r²SCAN+rVV10 force constants by finite differences in our DFT code (3 atoms): 103 s on 8 vCPUs (AMD EPYC)."]}